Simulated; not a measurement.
{"material": "Ag(111) on V-ended VB₂(0001) (aluminium diboride structure)", "family": "metal films on borides", "design": {"metal": "Ag(111)", "substrate": "VB2(0001):V"}, "interface": "Ag(111) on V-ended VB₂(0001) (aluminium diboride structure)", "metal_structure": "fcc", "model": "A clean film on a clean face, at 0 K. It is strained to a common cell with at least six of its atoms to a layer, and never to a smaller one or a multiple of that, even where the two lattices match, so it usually meets the face at many different sites. The work of adhesion is the work to part them, or twice the metal's surface energy if that is less. The contact angle follows from it by the Young–Dupré equation.", "method": "r²SCAN+rVV10 with PAW at 450 eV, in the DFT code. The learned potential PET-MAD searched for the face's reconstruction and the film's placing, and DFT relaxed the lowest that it found, with the ceramic's lower half held and the film's outer layers rigid. There is no dipole correction. Each material's crystal and surface energy, and an insulator's band edges, were calculated once beforehand, and aren't among this design's timed runs.", "check_against_measurements": {"summary": "The work of adhesion was compared with published wetting, mostly read at second hand (Samsonov 1973, Passerone 2006 and 2007, and others). Nearly all is of liquid drops, whose works were divided by 0.78, the median ratio of the liquids' measured tensions to the calculated surface energies. On 18 pairs, changes were 1.21 J/m² off, against 1.36 for predicting none. All 18 were calculated to wet fully, though 13 were measured at over 90°, perhaps on oxidised faces. Each value is then twice the metal's surface energy, whatever the substrate. With one disputed pair, Cu on TiB₂, the method is no better than predicting no change. The height is unchecked. Those pairs are all on TiB₂, ZrB₂ and HfB₂, so the other borides are unchecked, as are films of Sb, Bi and compounds.", "properties": {"work of adhesion": {"bar": "missed, with an error in a change of 1.21 J/m² where at most 0.45 was allowed, and 55% of signs right where 80% were needed", "least_change_taken_as_resolved": "1.3 J/m²"}}}, "known_limit": "The work to part is the strained film's, while the metal's surface energy is the unstrained one. The contact angle, the cap on the work of adhesion and any interface energy therefore mix the two, and may be biased where the strain changes the film's area by over 5%, as it does in this cell. The size of that bias wasn't calculated.", "caution": "Some of these results are doubtful; see the notes after them.", "work_of_adhesion_J_per_m2": 2.48, "work_to_part_J_per_m2": 3.24, "work_to_part_before_sides_relax_J_per_m2": 3.52, "work_to_part_by_PET_MAD_J_per_m2": 2.98, "given_back_as_sides_relax_J_per_m2": {"film": 0.26, "ceramic": 0.02}, "contact_angle_degrees": 0, "metal_surface_energy_J_per_m2": 1.24, "ceramic_surface_energy_mean_of_both_faces_J_per_m2": 3.79, "first_layer_above_highest_ceramic_atom_angstrom": 2.23, "first_layer_to_nearest_ceramic_atom": {"Ag–B": {"least_angstrom": 3.53, "mean_angstrom": 3.59, "film_atoms": 7, "film_atoms_near_the_least": 7, "near_means_within_angstrom": 0.35}, "Ag–V": {"least_angstrom": 2.74, "mean_angstrom": 2.79, "film_atoms": 7, "film_atoms_near_the_least": 7, "near_means_within_angstrom": 0.35}}, "in_the_top_angstrom_of_a_cell_of_the_bare_face": "1 V", "area_angstrom2": 54.0, "film_principal_strains": [0.0353, 0.0353], "angle_as_laid_between_film_shortest_in_plane_bond_and_face_shortest_repeat_degrees": 21.8, "k_mesh": [4, 4, 1], "structure_relaxed_by_PET_MAD": {"cell_angstrom": [[-7.459, 2.584, 0.0], [1.492, -7.751, 0.0], [0.0, 0.0, 27.86]], "elements": ["B", "B", "B", "B", "B", "B", "B", "B", "B", "B", "B", "B", "B", "B", "V", "V", "V", "V", "V", "V", "V", "B", "B", "B", "B", "B", "B", "B", "B", "B", "B", "B", "B", "B", "B", "V", "V", "V", "V", "V", "V", "V", "B", "B", "B", "B", "B", "B", "B", "B", "B", "B", "B", "B", "B", "B", "V", "V", "V", "V", "V", "V", "V", "Ag", "Ag", "Ag", "Ag", "Ag", "Ag", "Ag", "Ag", "Ag", "Ag", "Ag", "Ag", "Ag", "Ag", "Ag", "Ag", "Ag", "Ag", "Ag", "Ag", "Ag", "Ag", "Ag", "Ag", "Ag", "Ag", "Ag", "Ag"], "positions_angstrom": [[-2.983, -3.444, 5.5], [-4.475, -0.861, 5.5], [-5.967, 1.723, 5.5], [0.0, -3.444, 5.5], [-1.492, -0.861, 5.5], [-1.492, -6.028, 5.5], [-5.967, -3.444, 5.5], [-1.492, -4.306, 5.5], [-2.983, -1.722, 5.5], [-4.475, 0.862, 5.5], [-5.967, -1.722, 5.5], [0.0, -1.722, 5.5], [0.0, -6.889, 5.5], [-4.475, -4.306, 5.5], [-2.984, -5.167, 7.028], [-4.475, -2.584, 7.028], [-5.967, 0.0, 7.028], [-0.0, -5.167, 7.028], [-1.492, -2.584, 7.028], [-2.984, 0.0, 7.028], [1.492, -7.751, 7.028], [-2.983, -3.445, 8.507], [-4.475, -0.861, 8.507], [-5.967, 1.722, 8.507], [-0.0, -3.445, 8.507], [-1.492, -0.861, 8.507], [-1.492, -6.029, 8.507], [-5.967, -3.445, 8.507], [-1.492, -4.306, 8.507], [-2.983, -1.722, 8.507], [-4.475, 0.861, 8.507], [-5.967, -1.722, 8.507], [-0.0, -1.722, 8.507], [-0.0, -6.89, 8.507], [-4.475, -4.306, 8.507], [-2.982, -5.166, 10.006], [-4.473, -2.584, 10.004], [-5.966, -0.0, 10.003], [0.001, -5.167, 10.005], [-1.49, -2.584, 10.006], [-2.982, 0.001, 10.004], [0.001, 0.0, 10.004], [-2.98, -3.445, 11.547], [-4.473, -0.861, 11.533], [-5.966, 1.721, 11.543], [0.002, -3.447, 11.543], [-1.491, -0.861, 11.544], [-1.49, -6.027, 11.546], [-5.963, -3.446, 11.545], [-1.49, -4.306, 11.554], [-2.979, -1.721, 11.546], [-4.475, 0.863, 11.544], [-5.964, -1.724, 11.544], [0.002, -1.724, 11.547], [0.001, -6.889, 11.551], [-4.472, -4.305, 11.55], [-2.988, -5.171, 12.936], [-4.463, -2.57, 12.926], [-5.958, -0.012, 12.922], [0.01, -5.169, 12.934], [-1.484, -2.581, 12.937], [-2.996, 0.003, 12.924], [0.002, -0.007, 12.924], [-4.533, -6.127, 15.19], [-7.535, -5.963, 15.163], [-8.907, -3.383, 15.213], [-5.844, -3.479, 15.141], [-5.962, -8.618, 15.226], [-8.913, -8.662, 15.231], [-2.963, -8.604, 15.254], [-4.5, -8.196, 17.65], [-6.754, -6.417, 17.706], [-9.211, -4.604, 17.671], [-4.062, -5.154, 17.685], [-6.527, -3.424, 17.735], [-7.307, -9.342, 17.634], [-2.186, -10.036, 17.663], [-3.874, -9.822, 20.007], [-6.218, -7.976, 20.007], [-8.562, -6.13, 20.007], [-3.448, -6.869, 20.007], [-5.792, -5.023, 20.007], [-8.136, -3.178, 20.007], [-3.021, -3.916, 20.007], [-5.152, -6.623, 22.36], [-7.497, -4.777, 22.36], [-9.841, -2.932, 22.36], [-4.726, -3.67, 22.36], [-5.579, -9.575, 22.36], [-7.923, -7.73, 22.36], [-2.808, -8.468, 22.36]]}, "structure_relaxed_by_DFT": {"cell_angstrom": [[-7.459, 2.584, 0.0], [1.492, -7.751, 0.0], [0.0, 0.0, 27.86]], "elements": ["B", "B", "B", "B", "B", "B", "B", "B", "B", "B", "B", "B", "B", "B", "V", "V", "V", "V", "V", "V", "V", "B", "B", "B", "B", "B", "B", "B", "B", "B", "B", "B", "B", "B", "B", "V", "V", "V", "V", "V", "V", "V", "B", "B", "B", "B", "B", "B", "B", "B", "B", "B", "B", "B", "B", "B", "V", "V", "V", "V", "V", "V", "V", "Ag", "Ag", "Ag", "Ag", "Ag", "Ag", "Ag", "Ag", "Ag", "Ag", "Ag", "Ag", "Ag", "Ag", "Ag", "Ag", "Ag", "Ag", "Ag", "Ag", "Ag", "Ag", "Ag", "Ag", "Ag", "Ag", "Ag", "Ag"], "positions_angstrom": [[-2.983, -3.444, 5.5], [-4.475, -0.861, 5.5], [-5.967, 1.723, 5.5], [0.0, -3.444, 5.5], [-1.492, -0.861, 5.5], [-1.492, -6.028, 5.5], [-5.967, -3.444, 5.5], [-1.492, -4.306, 5.5], [-2.983, -1.722, 5.5], [-4.475, 0.862, 5.5], [-5.967, -1.722, 5.5], [0.0, -1.722, 5.5], [0.0, -6.889, 5.5], [-4.475, -4.306, 5.5], [-2.984, -5.167, 7.028], [-4.475, -2.584, 7.028], [-5.967, 0.0, 7.028], [-0.0, -5.167, 7.028], [-1.492, -2.584, 7.028], [-2.984, 0.0, 7.028], [1.492, -7.751, 7.028], [-2.983, -3.445, 8.507], [-4.475, -0.861, 8.507], [-5.967, 1.722, 8.507], [0.0, -3.445, 8.507], [-1.492, -0.861, 8.507], [-1.492, -6.029, 8.507], [-5.967, -3.445, 8.507], [-1.492, -4.306, 8.507], [-2.983, -1.722, 8.507], [-4.475, 0.861, 8.507], [-5.967, -1.722, 8.507], [0.0, -1.722, 8.507], [0.0, -6.89, 8.507], [-4.475, -4.306, 8.507], [-2.984, -5.167, 10.009], [-4.474, -2.585, 10.007], [-5.968, -0.001, 10.006], [-0.0, -5.168, 10.009], [-1.492, -2.585, 10.009], [-2.983, 0.0, 10.006], [-0.0, -0.001, 10.008], [-2.983, -3.447, 11.549], [-4.476, -0.862, 11.532], [-5.969, 1.72, 11.543], [-0.002, -3.447, 11.545], [-1.494, -0.862, 11.545], [-1.493, -6.028, 11.545], [-5.966, -3.447, 11.546], [-1.493, -4.307, 11.551], [-2.982, -1.723, 11.542], [-4.478, 0.862, 11.538], [-5.967, -1.725, 11.541], [-0.001, -1.726, 11.546], [-0.002, -6.89, 11.548], [-4.475, -4.307, 11.549], [-2.99, -5.178, 12.909], [-4.466, -2.57, 12.899], [-5.96, -0.011, 12.897], [0.004, -5.166, 12.906], [-1.492, -2.583, 12.911], [-3.001, 0.003, 12.896], [-0.002, -0.008, 12.899], [-4.552, -6.126, 15.13], [-7.552, -5.968, 15.104], [-8.917, -3.38, 15.145], [-5.868, -3.469, 15.075], [-5.972, -8.612, 15.16], [-8.936, -8.673, 15.164], [-2.971, -8.6, 15.182], [-4.496, -8.196, 17.547], [-6.737, -6.417, 17.606], [-9.202, -4.611, 17.564], [-4.057, -5.15, 17.586], [-6.527, -3.418, 17.64], [-7.31, -9.342, 17.528], [-2.183, -10.03, 17.556], [-3.878, -9.822, 19.857], [-6.222, -7.977, 19.857], [-8.566, -6.131, 19.857], [-3.452, -6.869, 19.857], [-5.796, -5.024, 19.857], [-8.14, -3.178, 19.857], [-3.026, -3.916, 19.857], [-5.157, -6.623, 22.21], [-7.501, -4.778, 22.21], [-9.845, -2.932, 22.21], [-4.73, -3.67, 22.21], [-5.583, -9.576, 22.21], [-7.927, -7.73, 22.21], [-2.812, -8.469, 22.21]]}, "work_of_adhesion_is_capped": "The calculated work to part is larger than the metal's own work of cohesion, so the work of adhesion is the latter. The work to part is the interface's, and a margin of under about 0.1 J/m² doesn't settle which would break first.", "notes_on_the_results": {"warnings": ["The first layer's atoms have moved sideways against one another by 1.0 Å in rms, so that layer has turned or rearranged under the rest of the film, and the results are for that structure. In PET-MAD this placing takes 2.98 J/m² to part, against a median of 2.94 for all 16.", "Relaxed from where they part, the two sides would give 3.49 J/m². The work to part is less, since a side lies lower when it's relaxed as it was first made."]}, "run_times": ["search of a film's placings with PET-MAD (91 atoms): 52 s on 16 vCPUs (AMD EPYC).", "r²SCAN+rVV10 relaxation of a slab, 5 runs (28 to 91 atoms): 32 to 181 s each on 16 vCPUs (AMD EPYC)."]}